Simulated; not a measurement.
{"what": "The passage of one He atom from the gas through graphene with a six-atom hole (one ring) whose 6 rim atoms each carry one H.", "series": ["Gases through graphene with a six-atom hole (one ring) whose 6 rim atoms each carry one H (the gas changes)", "He through openings in graphene (the opening changes)", "He through sheets with a six-atom hole (one ring) whose 6 rim atoms each carry one H (the sheet changes)"], "method": "Plane-wave PAW DFT in VASP 6.6.1, with Gaussian smearing of 0.05 eV, and a correction of the energy for the cell's dipole. Structures, and every value that names no other method, are from r²SCAN+rVV10 on a shifted 2×2 k-mesh, at its own lattice constant. Structures, paths and vibrations are on quicker settings (450 eV, coarser grids and softer datasets), and the values under energies are single points at 500 eV. At each minimum and top the next lower total moment was tried too. So was the next higher, if the free guest and the empty sheet have that much, if moments were opposed, or if the gap for turning a spin was under 1.2 eV. Where a low-lying state had two or more unpaired electrons on separate atoms, one start with those opposed was tried as well. The values of HSE06+D3(BJ), rev-vdW-DF2, RPBE+D3(0) are single points at those structures, from r²SCAN+rVV10's lowest spin state and any of another total within 0.4 eV, and not their own minima or saddles. HSE06's coarse exchange grid moves a helium atom's energy with its place, so each of its values counts from the lone atom at that same place. D3 is added by the library dftd3, with no three-body term. Each value under energies includes the change that r²SCAN+rVV10 gave on a shifted 4×4 k-mesh. The periodic cell is neutral, with one guest, and the sheet free-standing, with no substrate or field. Spin is collinear, with no spin–orbit coupling. Energies are static, with no zero-point or thermal terms, except where they say so.", "search": "The learned potential PET-MAD-S 1.6 proposed the structures. It relaxed the gas from 36 random places and turns within the sheet, each at a fixed height and within 3.0 Å of the defect's middle, and from ten above it. From 1 of the lowest of those in which the gas and the sheet stayed whole, it pulled the gas out to both sides, which gave 1 whole way through. r²SCAN+rVV10 followed the lowest from end to end, by our own optimiser: each image was relaxed across the path, with a spring to its proposed place, and the saddles of any highest humps were then converged with no spring. A saddle's order was tested only in the gas's own vibrations. Minima were relaxed in r²SCAN+rVV10 with every atom free and the cell fixed. No way was tried on which the gas comes out in pieces or changes atoms with the sheet, and reactions weren't searched for, so a lower route or minimum may exist.", "lab_check": "This kind missed four of its five marks against measurements, in r²SCAN+rVV10, one of them only for want of two rates. The barriers out of bilayer silica's cage for Ar, Kr and Xe are 1% under, 11% over and 22% over those that we infer from release temperatures on Ru (Zhong et al., Adv. Funct. Mater. 29, 1806583), so their rise from Ar to Xe is 57% too steep. Ten wells on graphene are 19% deeper in all than values scaled from graphite's, and neon's twice as deep. Three wells' heights are within 4%. Of twelve measured limits on rates through perfect sheets, ten are met, and for two we have no rate. We found no measured barrier for a known vacancy, boundary or hole, so those are unchecked.", "known_errors": "The search can miss a lower path or minimum. Eight random cases were searched again, harder and from another seed: seven gave the same within 2 meV, and one a top 16% higher. In cells 1.8 times as large, three cases on graphene and h-BN had tops and wells within 7%. The other functionals are at the main one's lattice constant, so part of their spread is strain. In graphene and h-BN, RPBE gains about 0.8 eV for each Å by which the sheet's bonds lengthen in all, which can be most of a low barrier, and rev-vdW-DF2 a third of that. On the chalcogenides that turns the relaxations' noise into up to 0.01 eV, or all of helium's well. ", "definitions": "Energies count from the free, relaxed gas and the empty sheet, unless they say otherwise. The path runs from above the sheet to below it. A height is that of the gas's centre of mass over the sheet's middle plane, as that lies about the opening. A well is a minimum in which the gas is whole, and none of its atoms lies within 1.2 times their covalent radii's sum of one of the sheet's. A minimum that fails that test counts as bonded, but for a noble gas's. The energy that is simply called the well's is that of the lowest before the path's first hump, or where the faces are alike, of any deeper one after its last, whose mirror image would come first. One within the opening is any between the first and last humps, and can lie outside the sheet. The contacts are the shortest, and the tightest for the atoms' covalent radii, and needn't be whole shells. An element's widening is the mean move, away from the gas and within the sheet's plane, of its atom that is nearest to the gas and any up to 0.3 Å further.", "empty_sheet": {"cell": "C66H6", "lattice_constant_A": 2.456, "faces_are_alike": true, "widest_straight_channel_radius_to_the_nuclei_A": 1.81, "buckling_A": 0.01, "cell_moment_muB": 0, "about": "It was relaxed from the lowest form that an earlier search, in our DFT code, had found from starts near the plain cut. One whose atoms have hopped to other sites could be lower.", "largest_move_as_the_opening_relaxed_A": 0.12}, "free_gas": {"moment_muB": 0}, "energies": {"top_over_the_free_gas_eV": {"r²SCAN+rVV10": 0.41, "HSE06+D3(BJ)": 0.42, "rev-vdW-DF2": 0.46, "RPBE+D3(0)": 0.38}, "well_over_the_free_gas_eV": {"r²SCAN+rVV10": -0.022, "HSE06+D3(BJ)": -0.025, "rev-vdW-DF2": -0.024, "RPBE+D3(0)": -0.036}, "top_over_the_well_eV": {"r²SCAN+rVV10": 0.43, "HSE06+D3(BJ)": 0.44, "rev-vdW-DF2": 0.48, "RPBE+D3(0)": 0.42}}, "agreement": {"top_over_the_free_gas": "The 4 functionals span 0.080 eV (20% of r²SCAN+rVV10's value), and agree on the sign.", "well_over_the_free_gas": "The 4 functionals span 0.014 eV (64% of r²SCAN+rVV10's value), and agree on the sign."}, "the_gas's_vibrations_per_cm": {"about": "Harmonic, with the sheet held still, and negative where imaginary. Those under about 100 are within the noise.", "at_the_top": [433, 454], "along_the_path": -250}, "what_zero_point_energy_would_add_to_the_top_eV": 0.055, "rates": {"about": "Passages a second through one opening, from the gas at 1 bar, by harmonic transition-state theory with no tunnelling: the prefactor times exp(−top/kT). The prefactor has the ideal gas's free energy, and its vibrations and zero-point energy, free and at the top, with the sheet held still and soft or imaginary modes taken as at least 50 cm⁻¹. It counts one saddle, however many alike there are, and assumes that the opening is empty, so it's rough, by a factor of ten or more. A method whose rate would exceed that at which the gas arrives at the channel is left out.", "at_25_C": {"the_gas's_entropy_J_per_mol_K": 126, "log10_of_arrivals_per_s": 8.9, "log10_of_the_prefactor_per_s": 6.5, "log10_of_the_rate_per_s": {"r²SCAN+rVV10": -0.5, "HSE06+D3(BJ)": -0.6, "rev-vdW-DF2": -1.3, "RPBE+D3(0)": 0.0}, "spread_in_decades": 1.4}, "at_400_C": {"the_gas's_entropy_J_per_mol_K": 143, "log10_of_arrivals_per_s": 8.7, "log10_of_the_prefactor_per_s": 6.8, "log10_of_the_rate_per_s": {"r²SCAN+rVV10": 3.7, "HSE06+D3(BJ)": 3.6, "rev-vdW-DF2": 3.3, "RPBE+D3(0)": 3.9}, "spread_in_decades": 0.6}}, "well_before_the_top": {"height_A": 2.15, "from_the_axis_A": 0.03, "closest_contacts_A": ["He to H 2.80", "He to H 2.81", "He to H 2.81", "He to H 2.82", "He to H 2.83", "He to H 2.83"], "bader_charge_e": 0.0, "largest_move_of_a_sheet_atom_A": 0.01, "cell_moment_muB": 0}, "top_of_the_path": {"height_A": 0.0, "from_the_axis_A": 0.0, "closest_contacts_A": ["He to H 1.84", "He to H 1.84", "He to H 1.86", "He to H 1.86", "He to H 1.90", "He to H 1.90"], "bader_charge_e": -0.02, "widening_A": {"H": 0.02}, "largest_move_of_a_sheet_atom_A": 0.46, "cell_moment_muB": 0, "energy_of_deforming_the_sheet_alone_eV": 0.05}, "path": {"about": "In r²SCAN+rVV10 on the quicker settings and the coarser mesh, with the smearing's entropy. Here energies count from the first image, in which the gas is already near the sheet, at about -0.01 eV from the free gas. The images include the saddles that were climbed. The others are only roughly relaxed, on springs, and can lie a few per cent over those. Of two humps that mirror each other only one was climbed.", "images_height_A": [3.0, 2.5, 1.99, 1.49, 0.99, 0.49, 0.0, -0.5, -1.0, -1.49, -1.99, -2.5, -3.0], "images_eV": [0.0, -0.01, -0.01, 0.02, 0.13, 0.31, 0.42, 0.31, 0.13, 0.02, -0.01, 0.0, 0.0], "saddles": [{"height_A": 0.0, "eV": 0.42}]}, "structures": {"about": "Cartesian positions in Å, from r²SCAN+rVV10, of the guest and then of 24 of the sheet's atoms about its way.", "cell": [[14.737, 0.0, 0.0], [-7.368, 12.762, 0.0], [0.0, 0.0, 14.0]], "empty": ["C -1.22 3.56 0.00", "C 0.00 2.89 0.00", "C 2.47 -2.83 0.00", "C 2.50 -1.45 0.00", "C 2.50 1.45 0.00", "C 3.69 0.72 0.00", "C 1.22 3.56 0.00", "C 2.47 2.83 0.00", "C 3.69 -0.72 0.00", "C -3.69 0.72 0.00", "C -2.47 -2.83 0.00", "C -1.22 -3.56 0.00", "C -3.69 -0.72 0.00", "C -2.50 -1.45 0.00", "C -2.50 1.45 0.00", "C -2.47 2.83 0.00", "C 0.00 -2.89 0.00", "C 1.22 -3.56 0.00", "H -1.57 -0.91 0.00", "H -1.57 0.91 0.00", "H 0.00 1.81 0.00", "H 1.57 0.91 0.00", "H 1.57 -0.91 0.00", "H 0.00 -1.81 0.00"], "well_before_the_top": ["He -0.02 0.02 2.15", "C -1.22 3.56 0.00", "C 0.00 2.89 0.00", "C 2.47 -2.83 0.00", "C 2.50 -1.45 0.00", "C 2.51 1.45 0.00", "C 3.69 0.72 0.00", "C 1.22 3.56 0.00", "C 2.47 2.83 0.00", "C 3.69 -0.72 0.00", "C -3.69 0.72 0.00", "C -2.47 -2.83 0.00", "C -1.22 -3.56 0.00", "C -3.69 -0.72 0.00", "C -2.51 -1.45 0.00", "C -2.50 1.45 0.00", "C -2.47 2.83 0.00", "C 0.00 -2.89 0.00", "C 1.22 -3.56 0.00", "H -1.57 -0.91 0.00", "H -1.57 0.91 0.00", "H 0.00 1.82 0.00", "H 1.57 0.91 0.00", "H 1.57 -0.91 0.00", "H 0.00 -1.82 0.00"], "top_of_the_path": ["He 0.00 0.00 0.00", "C -1.22 3.56 -0.23", "C 0.00 2.91 -0.33", "C 2.47 -2.83 0.17", "C 2.51 -1.45 0.13", "C 2.52 1.45 -0.21", "C 3.69 0.72 -0.08", "C 1.22 3.56 -0.25", "C 2.47 2.84 -0.21", "C 3.69 -0.72 0.01", "C -3.69 0.72 -0.01", "C -2.47 -2.84 0.21", "C -1.22 -3.56 0.25", "C -3.69 -0.72 0.09", "C -2.52 -1.45 0.21", "C -2.51 1.45 -0.13", "C -2.47 2.83 -0.16", "C 0.00 -2.91 0.33", "C 1.22 -3.56 0.23", "H -1.59 -0.91 0.31", "H -1.59 0.91 -0.18", "H 0.00 1.84 -0.46", "H 1.59 0.91 -0.30", "H 1.59 -0.91 0.19", "H 0.00 -1.84 0.47"]}, "run_times": ["r²SCAN+rVV10 relaxations of the perfect sheet's unit in VASP, at eight lattice constants (2 atoms): 292 s on 8 vCPUs (AMD EPYC).", "r²SCAN+rVV10 relaxation in VASP, with any trials of other spin states, 5 runs (72 to 73 atoms): 553 to 891 s each on 16 vCPUs (AMD EPYC).", "a search for resting places and paths, by the learned potential PET-MAD-S 1.6 (73 atoms): 184 s on 8 vCPUs (AMD EPYC).", "r²SCAN+rVV10 relaxation of one image across its path, in VASP, 13 runs (73 atoms): 205 to 489 s each on 16 vCPUs (AMD EPYC, Intel Xeon).", "r²SCAN+rVV10 search for a saddle in VASP, with the guest's vibrations and any trials of other spin states there (73 atoms): 1,029 s on 16 vCPUs (Intel Xeon).", "single points in VASP, with any trials of other spin states, by r²SCAN+rVV10, rev-vdW-DF2, RPBE+D3(0), 3 runs (72 to 73 atoms): 2,180 to 3,046 s each on 16 vCPUs (AMD EPYC, Intel Xeon).", "single points in VASP, with any trials of other spin states, by r²SCAN+rVV10, HSE06+D3(BJ), 3 runs (72 to 73 atoms): 1,112 to 1,992 s each on 32 vCPUs (AMD EPYC, Intel Xeon).", "single points in VASP, with any trials of other spin states, by r²SCAN+rVV10, HSE06+D3(BJ), 3 runs (1 atoms): 85 to 96 s each on 8 vCPUs (AMD EPYC).", "single points in VASP, with any trials of other spin states, by r²SCAN+rVV10 (72 atoms): 417 s on 16 vCPUs (AMD EPYC).", "single points in VASP, with any trials of other spin states, by r²SCAN+rVV10, rev-vdW-DF2, RPBE+D3(0) (1 atoms): 152 s on 8 vCPUs (AMD EPYC).", "single points in VASP, with any trials of other spin states, by r²SCAN+rVV10 (1 atoms): 49 s on 8 vCPUs (AMD EPYC)."]}